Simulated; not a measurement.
{"formula": "La2CuSbS5", "space_group": "Ima2", "property": "surface energy and band edges", "of": {"face": "(1 1 0)", "termination": "half a plane of LaCu, with S at 0.37 Å beneath it as cut"}, "method": {"name": "r²SCAN on a slab", "program": "dft"}, "notes": ["The cut leaves half of one plane on each side, and a face that ends in a whole plane can have very different values.", "The slab is bare and stoichiometric. A learned potential (PET-OMat) chose its cut and starting positions, from which r²SCAN relaxed it, with its middle held.", "The values leave out spin–orbit coupling.", "The remaining notes are on the crystal's structure and ground state.", "r²SCAN puts Cu's and Ag's filled d levels too high, so such a compound's gap is typically 0.6 to 1.1 eV too narrow, and can close."], "caution": "Some of these results are doubtful; see the notes after them.", "values": {"surface_energy_J_per_m2": null, "ionisation_energy_eV": null, "electron_affinity_eV": null}, "structure": {"cell": {"a": 13.302, "b": 7.603, "c": 7.71}, "sites": [["La", "4a", 0, 0, 0], ["La", "4b", 0.25, 0.1372, 0.387], ["Cu", "4a", 0, 0, 0.5357], ["Sb", "4b", 0.25, 0.6766, 0.2217], ["S", "4b", 0.25, 0.5111, 0.4994], ["S", "8c", 0.1019, 0.6574, 0.8327], ["S", "8c", 0.1044, 0.1815, 0.6717]], "relaxed_in": "r²SCAN", "starting_structure": "a calculated one from the Materials Project", "slab": {"atoms": 72, "thickness_A": 13.2, "surface_cell": {"a": 7.71, "b": 15.32, "gamma": 90.0}}}, "ground_state": {"method": "r²SCAN", "program": "dft", "energy_above_hull_meV_per_atom": 2, "magnetic_order": "none"}, "notes_on_the_results": {"notes": ["More than 3.5 Å below the face, neighbouring atoms move 0.5 Å against each other as the slab relaxes, so it may no longer be a piece of this crystal. So its figures are unreliable, and none is given as a value.", "The cut breaks 11.9 La–S (3.01 to 3.33 Å), 6.8 Sb–S (2.49 to 2.93 Å) and 3.4 Cu–S (2.22 to 2.39 Å) bonds per nm², for the two new faces together."], "on_the_method": {"known_error": "None applies, since it gives no value."}}, "run_times": {"this_property": ["The learned potential PET-OMat, first guess at the structure, which DFT may not use (18 atoms): 8 s on 4 vCPUs (AMD EPYC).", "The learned potential PET-OMat, screening and relaxations of candidate slabs, 5 runs (at most 128 atoms): from 77 s (1 face) to 10 min (12 faces) on 16 vCPUs (AMD EPYC), summing to 20 min.", "r²SCAN single point, 24 runs: from 11 s (36 atoms, 9 k-points, cell with vacuum) to 11 min (108 atoms, 28 k-points, cell with vacuum) on 16 vCPUs (AMD EPYC), summing to 68 min.", "r²SCAN single point, 7 runs: from 22 s (18 atoms, 36 k-points) to 44 s (18 atoms, 42 k-points) on 4 vCPUs (AMD EPYC), summing to 3.6 min.", "r²SCAN relaxation in a fixed cell, 7 runs (cell with vacuum): from 45 s (36 atoms, 9 k-points, 6 steps) to 5.4 min (90 atoms, 6 k-points, 9 steps) on 16 vCPUs (AMD EPYC), summing to 14 min.", "r²SCAN single point with band energies, 3 runs (cell with vacuum): from 77 s (54 atoms, 9 k-points, bands at 16 k-points) to 4.2 min (90 atoms, 6 k-points, bands at 14 k-points) on 16 vCPUs (AMD EPYC), summing to 6.8 min.", "r²SCAN single point with band energies, 2 runs (18 atoms, bands at 1 k-point): 11 s (16 k-points) and 17 s (3×3×3 k-mesh) on 4 vCPUs (AMD EPYC).", "HSE06 single point with band energies (18 atoms, 3×3×3 k-mesh, bands at 4 k-points): 48 s on 16 vCPUs (AMD EPYC).", "HSE06 single point, 2 runs (36 atoms, 4 k-points, cell with vacuum): 16 to 20 min each on 16 vCPUs (AMD EPYC).", "Together these used 39 vCPU-hours.", "These runs were for 9 cuts of its faces together."]}}